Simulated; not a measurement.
{"formula": "Ca3Ni2As3", "space_group": "Cmcm", "property": "electric field gradients and quadrupole couplings", "method": {"name": "r²SCAN", "program": "our DFT code", "known_error": "In our tests on 74 crystals, 83 quadrupole couplings of various elements lay typically 10% from the measured ones, and within 25% four times in five, though small ones can be far off."}, "notes": ["The gradients are for atoms at rest. Vzz is the tensor's principal value of largest size. A coupling is the size of eQVzz/h, for the isotope's tabulated quadrupole moment Q (Stone, IAEA, INDC(NDS)-0833, 2021). A site's number counts its element's sites in the structure's order.", "The gradient at Ni is less sure than the known error says. In our repeats of gradients over 0.3 × 10²¹ V/m² that passed our other checks, our DFT code's and VASP's sizes differed by over a quarter at 17 of 48 sites of Ni and 12 of 44 of Ir, against 4% of all others."], "caution": "Some of these results are doubtful; see the notes after them.", "structure": {"cell": {"a": 4.144, "b": 10.793, "c": 14.066}, "sites": [["Ca", "4c", 0, 0.1439, 0.25], ["Ca", "8f", 0, 0.4209, 0.1062], ["Ni", "8f", 0, 0.2804, 0.5952], ["As", "4c", 0, 0.8383, 0.25], ["As", "8f", 0, 0.1413, 0.0433]], "relaxed_in": "r²SCAN", "starting_structure": "a calculated one from the Alexandria database"}, "values": {"sites": {"Ca1": {"Vzz_1e21_V_per_m2": -2.29, "asymmetry": 0.44, "isotope": "43Ca", "quadrupole_coupling_size_MHz": 2.26, "highest_NQR_line_MHz": 0.475}, "Ca2": {"Vzz_1e21_V_per_m2": 0.89, "asymmetry": 0.27, "isotope": "43Ca", "quadrupole_coupling_size_MHz": 0.879, "highest_NQR_line_MHz": 0.187}, "Ni": {"Vzz_1e21_V_per_m2": 2.9, "asymmetry": 0.71, "isotope": "61Ni", "quadrupole_coupling_size_MHz": 11.4, "highest_NQR_line_MHz": 6.14}, "As1": {"Vzz_1e21_V_per_m2": -8.61, "asymmetry": 0.56, "Vzz_axis": "along a", "isotope": "75As", "quadrupole_coupling_size_MHz": 64.7, "highest_NQR_line_MHz": 34.0}, "As2": {"Vzz_1e21_V_per_m2": 11.9, "asymmetry": 0.33, "Vzz_axis": "at 73° to its shortest bond (to Ni)", "isotope": "75As", "quadrupole_coupling_size_MHz": 89.7, "highest_NQR_line_MHz": 45.7}}}, "ground_state": {"method": "r²SCAN", "program": "our DFT code", "energy_above_hull_meV_per_atom": 58, "magnetic_order": "none"}, "notes_on_the_results": {"notes": ["By Löwdin's projections, As1's p orbital along the axis of Vzz holds 1.44 electrons, and the two across it 1.36 each on average; As2's p orbital along the axis of Vzz holds 1.21 electrons, and the two across it 1.37 each on average. These counts move charge from anions to cations, so they compare only between sites with like neighbours, and to about 0.03 electron. In our tests an imbalance of under 0.2 electron followed the gradient poorly.", "At Ca1, Ca2 and Ni, a coarser mesh of k-points may change the gradient by up to a quarter, or by 0.04 × 10²¹ V/m² where it is small."]}, "run_times": {"this_property": ["Our DFT code, r²SCAN single point with electric field gradients, 2 runs (16 atoms): 17 s (288 k-points) and 23 s (648 k-points) on 16 vCPUs (AMD EPYC).", "Our DFT code, r²SCAN single point (16 atoms, 288 k-points): 20 s on 16 vCPUs (AMD EPYC).", "Together these used 16 vCPU-minutes."]}}